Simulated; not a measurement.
{"step": "cyclo[CH2CH2CH2CH2CH2CH]* → cyclo[CH2CH2CH2CH2CHCH]* + H*", "face": "C54-TiSi₂(111)", "about": "Part of a network of reactions for the thermal atomic layer deposition of TiSi2 on itself. The slab was cut from the crystal at rev-vdW-DF2's lattice (a = 4.805, b = 8.267, c = 8.541 Å), and is 6.9 Å thick, with its lowest 42% of atoms held and Si outermost. In rev-vdW-DF2 it had the lowest surface energy of 26 endings of 9 low-index faces that aren't polar, each in its smallest cell, at chemical potentials midway between those of the film's equilibria with its two neighbouring solids. In rev-vdW-DF2's tests of this slab with Cl, CO and an adatom, a finer k-mesh than the energies' moved an energy of adsorption by up to 0.01 eV (1.1%), a wider cell (where the site was the same) by 0.006 eV (0.5%), and more held layers by 0.04 eV (3.5%), where the percentages are of those energies' mean size. The film is taken to be this form of the crystal, though it may grow in another, or be amorphous.", "method": "Plane-wave PAW DFT in our DFT code. rev-vdW-DF2 made the structures and vibrations, from starts that learned potentials proposed, and r²SCAN+rVV10, optB88-vdW and RPBE are single points on those structures. optB88-vdW is close kin to rev-vdW-DF2, so their agreement shows little, and RPBE has no dispersion, so it binds large fragments too weakly. A star marks what is adsorbed. Each fragment is alone in its cell on a clean face, where a film that grows is crowded and rough. Energies are electronic, with no zero-point energy unless they say so. The slab is Ti24Si48, with its lowest 30 atoms held, in a cell of 1.36 nm² by 25 Å, with a dipole correction. Its k-mesh is 2×2 shifted for structures and 3×3 for energies, which are extrapolated from a Gaussian smearing of 0.2 eV. Each energy had a search for lower electronic states. rev-vdW-DF2's also tested for a magnet, and the other methods have spin only where it found one. Wavenumbers are with the slab held still, so by the reduced mass the stretch of a bond to one of its atoms is too low, by up to about half where that atom is much the lighter. Reactants and products are each at their lowest found, and apart, from runs that aren't among those timed here. Atoms count as bonded within 1.22 times the sum of their covalent radii plus 0.1 Å, and hollows of different stacking aren't told apart.", "search": "The learned potential PET-MAD began 18 scans and 40 guesses with the bonds half made, and refined the lowest, which it also tried at 24 other places. Another learned potential climbed from 32 copies of the lowest tops. DFT tried 4 of the lowest paths, and a lower one may exist. Moves between sites and conformers are taken to be faster than the step. One calculator jumped between all these structures, which is the likely cause of any warning on its trajectory's energy.", "known_errors": ["Against 15 barriers of small molecules on Ru, Rh, Ir and NiAl, derived from measurements (three are those of functionals that match molecular beams, one of them RPBE), the mean absolute error was 0.41 eV (46% of the mean size) in rev-vdW-DF2, 0.50 (55%) in r²SCAN+rVV10, 0.35 (39%) in optB88-vdW and 0.16 (18%) in RPBE. On average rev-vdW-DF2 put the 7 from the gas 0.56 eV (77%) too low, the 5 splittings on the surface 0.29 eV (31%) too low and the 3 recombinations 0.28 eV (22%) too high. In rev-vdW-DF2, 29 differences between them of over 0.2 eV (0.87 on average) were 58% off, and 86% had the right sign. So rev-vdW-DF2 missed our pass mark (0.2 eV and 25%, with differences under 50% off and 85% right in sign). RPBE met it. Trends between faces are barely tested. No measured case had a halogen, a precursor or a large ligand, or was on Mo or a silicide.", "A random 162 steps were searched again on PET-MAD alone, about three times as hard and from another seed. In rev-vdW-DF2 its top was over 0.1 eV lower (about 14% of a typical barrier) in 24, and that much higher in 11. Only 10 of the lower ones were converged saddles that lead to the products, and those were at most 0.5 eV lower.", "As a test of the program alone, VASP made r²SCAN+rVV10 single points on the same structures for 1099 steps of smaller fragments without spin. Its barriers differed from our DFT code's by a mean 0.004 eV (0.6% of their mean size), and by at most 0.03."], "outcome": "The top is a saddle that was converged on DFT's forces, with a negative curvature along its mode. DFT relaxations from its two sides gave the structures before and after it. Those could stop at 0.05 eV/Å, so either may be a shelf and no true minimum.", "top_above_the_reactants_eV": {"rev-vdW-DF2": 1.37, "r²SCAN+rVV10": 1.49, "optB88-vdW": 1.39, "RPBE": 1.57, "range": "0.20 eV, 14% of their mean size (0.12 eV without RPBE)"}, "reaction_energy_eV": {"rev-vdW-DF2": 0.4, "r²SCAN+rVV10": 0.43, "optB88-vdW": 0.4, "RPBE": 0.62, "range": "0.22 eV, 48% of their mean size (0.03 eV without RPBE)", "signs": "agree"}, "rates": {"about": "By transition-state theory, at kT/h over the highest in free energy of the top and the two sides, with no tunnelling, diffusion or count of equivalent paths. Where two fragments meet, a constant is per site, and is to be multiplied by both coverages. The adsorbate's atoms vibrate harmonically on a rigid slab, with imaginary modes and those under 50 cm⁻¹ raised to that, which understates the entropy of what is loosely bound.", "°C": [200, 300, 400], "forward": {"rev-vdW-DF2_zero_point_change_to_the_top_eV": -0.16, "rev-vdW-DF2_prefactor_over_the_top_at_300_°C_per_s": "1.8e+12", "log10_rate_constant_per_s": {"rev-vdW-DF2": [-0.7, 1.6, 3.3], "r²SCAN+rVV10": [-1.9, 0.6, 2.4], "optB88-vdW": [-0.9, 1.4, 3.1], "RPBE": [-2.7, -0.1, 1.8], "range": [2.0, 1.7, 1.5], "range_without_RPBE": [1.2, 1.0, 0.9]}}, "backward": {"rev-vdW-DF2_zero_point_change_to_the_top_eV": -0.03, "rev-vdW-DF2_prefactor_over_the_top_at_300_°C_per_s": "6.5e+12", "log10_rate_constant_per_s": {"rev-vdW-DF2": [2.7, 4.5, 5.8], "r²SCAN+rVV10": [1.8, 3.8, 5.2], "optB88-vdW": [2.5, 4.3, 5.6], "RPBE": [3.0, 4.8, 6.0], "range": [1.2, 1.0, 0.8], "range_without_RPBE": [0.9, 0.7, 0.6]}}}, "in_rev-vdW-DF2": {"apart": {"cyclo[CH2CH2CH2CH2CH2CH]*": "C to 1 Si", "cyclo[CH2CH2CH2CH2CHCH]*": "C to 1 Si; C to 1 Si and 1 Ti; H to 1 Ti", "H*": "H to 1 Si and 1 Ti"}, "along_the_path": {"before": {"eV_against_the_top_on_the_structures_mesh": -1.23, "parting_C15–H17_Å": 1.11, "bonded": "C to 1 Si"}, "top": {"eV_against_the_top_on_the_structures_mesh": 0.0, "parting_C15–H17_Å": 2.12, "bonded": "C to 1 Si; C to 1 Ti; H to 1 Si and 1 Ti"}, "after": {"eV_against_the_top_on_the_structures_mesh": -0.63, "parting_C15–H17_Å": 3.79, "bonded": "H to 1 Si and 1 Ti"}}, "at_the_top": {"bonds_to_the_slab_Å": {"C1–Si(s)": [1.9], "C15–Ti(s)": [2.59], "H17–Si(s)": [1.65], "H17–Ti(s)": [1.86]}, "own_bonds_Å": {"C1–C3": 1.53, "C3–C6": 1.53, "C6–C9": 1.53, "C9–C12": 1.53, "C1–C15": 1.52, "C12–C15": 1.52}, "bader_charge_e": -1.36, "bader_charges_e": {"C1": -0.63, "C3": 0.04, "C6": 0.05, "C9": 0.04, "C12": 0.04, "C15": -0.25}, "work_function_eV": {"clean": 4.68, "with_it": 4.36}, "d_band_centre_of_the_bonded_atoms_when_clean_eV": 1.13, "largest_move_of_a_slab_atom_Å": 0.44, "wavenumbers_cm-1": "40i 60 71 126 173 203 274 332 409 440 490 551 644 753 782 814 844 870 890 947 996 1018 1034 1064 1079 1092 1123 1144 1216 1236 1263 1272 1304 1315 1325 1331 1398 1402 1420 1431 1438 2836 2879 2890 2897 2906 2914 2959 2961 2963 2974", "structure_Å": "C1 0.00 0.00 1.99; H2 -0.87 -0.01 2.67; C3 1.11 -0.93 2.50; H4 1.80 -1.19 1.68; H5 0.66 -1.88 2.83; C6 1.92 -0.28 3.63; H7 1.27 -0.10 4.50; H8 2.71 -0.97 3.96; C9 2.53 1.04 3.16; H10 3.10 1.52 3.97; H11 3.25 0.85 2.34; C12 1.44 2.00 2.68; H13 0.82 2.28 3.56; H14 1.88 2.95 2.32; C15 0.47 1.41 1.66; H16 -0.39 2.08 1.51; H17 2.17 0.96 0.48; Si(s) -0.46 -0.33 0.18; Ti(s) 1.05 1.65 -0.85; Si(s) 3.02 0.15 -0.68"}}, "run_times": ["a search for a fragment's poses with the learned potential PET-MAD (89 atoms): 583 s on 16 vCPUs (AMD EPYC).", "a search for a step's saddles with the learned potential PET-MAD (89 atoms): 810 s on 16 vCPUs (AMD EPYC).", "rev-vdW-DF2 search for a saddle and its ends in our DFT code, with the learned potential PET-MAD choosing the steps, 2 runs (89 atoms): 381 to 577 s each on 16 vCPUs (AMD EPYC).", "rev-vdW-DF2 relaxation of a slab in our DFT code (72 atoms): 25 s on 16 vCPUs (AMD EPYC).", "rev-vdW-DF2 single point on a slab in our DFT code, with a search for lower electronic states, 3 runs (72 to 89 atoms): 14 to 362 s each on 16 vCPUs (AMD EPYC).", "r²SCAN+rVV10 single point on a slab in our DFT code, with a search for lower electronic states, 2 runs (72 to 89 atoms): 85 to 135 s each on 16 vCPUs (AMD EPYC).", "optB88-vdW single point on a slab in our DFT code, with a search for lower electronic states, 2 runs (72 to 89 atoms): 27 to 55 s each on 16 vCPUs (AMD EPYC).", "RPBE single point on a slab in our DFT code, with a search for lower electronic states, 2 runs (72 to 89 atoms): 19 to 25 s each on 16 vCPUs (AMD EPYC).", "searches for saddles and their ends with a learned potential, and not DFT (89 atoms): 37 s on one shared H100.", "rev-vdW-DF2 force constants of an adsorbate by finite differences in our DFT code, 3 runs (89 atoms): 391 to 540 s each on 16 vCPUs (AMD EPYC)."]}